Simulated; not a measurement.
{"formula": "Sr2AgBi", "space_group": "Fm-3m", "property": "Seebeck coefficient against doping and temperature", "of": {"carriers": "holes"}, "method": {"name": "Boltzmann equation at a constant relaxation time, on r²SCAN's bands with spin–orbit coupling and without rVV10", "program": "The DFT code and BoltzTraP2 26.3.1", "known_error": "In our tests on six undoped semimetals at 300 K, it had the wrong sign in four, and missed the measured coefficients by 9 to 177 μV/K. In later tests with the DFT code on ScAs and WSi₂, whose bands overlap by over 1 eV, it had the right signs, and missed their small coefficients by up to 7 μV/K. In our tests on 18 doped crystals with gaps under 1 eV in r²SCAN, it missed 76 measured coefficients by 24 μV/K in the median, and nine in ten by under 100."}, "notes": ["BoltzTraP2 interpolated the bands from 385 k-points that symmetry leaves distinct, and misses further points near the edges by about 1 meV.", "Each mass is that of one parabolic band with as many holes and the same conductivity or Seebeck coefficient. Those are of the holes alone, and count the undoped crystal's own among them.", "While one sign of carrier conducts, the coefficient depends on how the relaxation time changes with energy, and not on its length. The second set of values has scattering in proportion to the density of states, which in doped crystals missed measurements by more, nearly always falling short, and sometimes had the wrong sign.", "Doping only moves the Fermi level in the static crystal's bands, which is crude at 10²¹ per cm³. Phonon drag and polarons are left out, and whether the crystal can be so doped or so heated isn't calculated."], "caution": "Some of these results are doubtful; see the notes after them.", "values": {"net_doping_per_cm3": [1e+18, 1e+19, 1e+20, 1e+21], "seebeck_coefficient_microvolt_per_K": {"300 K": [12, 123, 71, 38], "600 K": [-28, 8, 123, 68], "900 K": [-26, -13, 88, 90]}, "seebeck_coefficient_with_scattering_by_density_of_states_microvolt_per_K": {"300 K": [107, 88, 16, 20], "600 K": [62, 66, 44, 26], "900 K": [46, 47, 51, 35]}, "conductivity_over_relaxation_time_1e18_per_ohm_m_s": {"300 K": [2.1, 3.3, 18, 110], "600 K": [8.9, 9.0, 18, 110], "900 K": [19, 19, 23, 110]}, "undoped_seebeck_coefficient_microvolt_per_K": {"300 K": -12, "600 K": -32, "900 K": -28}, "undoped_seebeck_coefficient_with_scattering_by_density_of_states_microvolt_per_K": {"300 K": 106, "600 K": 62, "900 K": 46}, "undoped_conductivity_over_relaxation_time_1e18_per_ohm_m_s": {"300 K": 2.1, "600 K": 8.9, "900 K": 19}, "undoped_carriers_of_each_sign_per_cm3": {"300 K": 4.3e+18, "600 K": 2.4e+19, "900 K": 6.6e+19}, "fermi_level_below_the_valence_band_top_eV": {"300 K": [0.01, 0.04, 0.16, 0.41], "600 K": [0.02, 0.04, 0.13, 0.41], "900 K": [0.04, 0.05, 0.11, 0.39]}, "conductivity_mass_in_electron_masses": {"300 K": [0.098, 0.1, 0.15, 0.25], "600 K": [0.14, 0.14, 0.17, 0.25], "900 K": [0.18, 0.18, 0.19, 0.26]}, "seebeck_mass_in_electron_masses": {"300 K": [0.36, 0.38, 0.53, 1.3], "600 K": [0.51, 0.52, 0.63, 1.2], "900 K": [0.7, 0.7, 0.76, 1.1]}, "highest_power_factor_over_relaxation_time_1e10_W_per_m_K2_s": {"300 K": 18, "600 K": 54, "900 K": 90}, "doping_at_that_power_factor_per_cm3": {"300 K": 7e+20, "600 K": 7e+20, "900 K": 7e+20}, "seebeck_coefficient_at_that_power_factor_microvolt_per_K": {"300 K": 46, "600 K": 80, "900 K": 104}, "with_a_coefficient_of_at_least_100_microvolt_per_K": {"highest_power_factor_over_relaxation_time_1e10_W_per_m_K2_s": {"300 K": 9.3, "600 K": 46}, "doping_at_that_power_factor_per_cm3": {"300 K": 4e+19, "600 K": 3e+20}, "seebeck_coefficient_at_that_power_factor_microvolt_per_K": {"300 K": 100, "600 K": 100}}, "gap_of_these_bands_eV": 0.05}, "structure": {"cell": {"a": 7.978}, "sites": [["Sr", "8c", 0.25, 0.25, 0.25], ["Ag", "4a", 0, 0, 0], ["Bi", "4b", 0.5, 0.5, 0.5]], "relaxed_in": "r²SCAN+rVV10", "starting_structure": "a calculated one from the Alexandria database"}, "ground_state": {"method": "r²SCAN+rVV10", "program": "dft", "energy_above_hull_meV_per_atom": 78, "magnetic_order": "none"}, "notes_on_the_results": {"notes": ["The undoped crystal's own electrons and holes change the coefficient by 10 μV/K or more up to 10¹⁹ per cm³ at 300 K, up to 10²⁰ at 600 K and up to 10²⁰ at 900 K, and the second set's often at heavier doping and lower temperature too. Those values, of which some even have their sign reversed, hang on the gap, and on giving electrons and holes the same relaxation time. r²SCAN usually makes a gap too narrow. HSE06 gives these bands a gap of 0.04 eV.", "The bands have a gap of 0.05 eV, against a gap of 0.10 eV without spin–orbit coupling. A narrow gap or an overlap can change much with the method, and these results with it.", "Within 0.3 eV of their top, the valence bands have maxima at L (4 valleys). Valleys with a barrier of under 15 meV between them count as one.", "The undoped values hang on the gap, and the coefficient above all on the assumption that electrons and holes have the same relaxation time. At 300, 600 and 900 K the two sets disagree even in its sign, so the bands alone don't settle it.", "The highest power factor is sought among the dopings of 10¹⁷ to 10²¹ per cm³ that give the coefficient the carriers' own sign, and leave the Fermi level within 0.5 eV of the gap. At 300 and 600 K its coefficient is under 100 μV/K in size, so the carriers' own conduction of heat would leave a poor thermoelectric.", "The remaining notes are on the crystal's structure and ground state.", "In r²SCAN+rVV10, a gap as narrow as this crystal's is often half the real one, or less."]}, "run_times": {"this_property": ["r²SCAN single point, 2 runs (4 atoms): 5 s (4×4×4 k-mesh) and 6 s (7×7×7 k-mesh) on 4 vCPUs (AMD EPYC).", "r²SCAN single point with band energies, 4 runs (4 atoms, 6×6×6 k-mesh): from 6 s (bands at 26 k-points) to 8 s (bands at 47 k-points) on 4 vCPUs (AMD EPYC), summing to 28 s.", "r²SCAN+SOC single point with band energies, 2 runs (4 atoms, 5×5×5 k-mesh): 28 s (bands at 20 k-points) and 42 s (bands at 68 k-points) on 4 vCPUs (Intel Xeon).", "r²SCAN+SOC single point with band energies, 2 runs (4 atoms, 5×5×5 k-mesh): 6 s (bands at 122 k-points) and 9 s (bands at 199 k-points) on 16 vCPUs.", "BoltzTraP2, band interpolation and Boltzmann transport (4 atoms, 4 bands, 385 irreducible k-points): 12 s on 4 vCPUs (Intel Xeon).", "BoltzTraP2, band interpolation and search for valleys (4 atoms, 4 bands, 385 irreducible k-points): 14 s on 4 vCPUs (Intel Xeon).", "Together these used 13 vCPU-minutes."]}}